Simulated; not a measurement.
{"material": "P6/mmm NbAu₂(10-10) on P6₃/mmc Pt₂B(0001)", "family": "joints between two conductors", "design": {"substrate": "Pt2B", "film": "NbAu2", "fit": 1}, "method": "One abrupt interface between two stoichiometric slabs in vacuum, at 0 K, with the film strained to the substrate. Indices are on the axes of each space group's standard setting. Each crystal was relaxed beforehand in r²SCAN+rVV10 in VASP. The learned potential PET-MAD ranked its faces and endings, and with D3 chose the arrangement, and but for magnetic metals and some other magnets set the film's thinning and inner displacements and each slab's far face, which DFT holds as they are. r²SCAN+rVV10 in our DFT code (PAW, 480 eV, dipole correction) relaxed up to 6 Å on each side of the interface, and the same atoms of each slab alone, for up to three pairs of endings. The values are those of the pair with the highest work of separation less the cost of its two cuts, which is the potential's less what the bare slabs gain in DFT.", "check_against_measurements": {"summary": "The works were compared with published values for 30 pairs. The 6 pairs of solid elements, whose values rest on estimated surface energies, were 0.27 J/m² off (root mean square), but the 24 of a metal on a carbide, nitride or boride, mostly measured as liquid drops and then raised by 28% (the median by which the solid metals' calculated surface energies exceed their liquids' measured surface tensions), were 1.3 J/m² too high on average, and their differences hardly beat predicting none (1.15 against 1.26 J/m²). The work functions of 41 faces, nearly all of elements, were 0.31 eV off, and 0.11 eV too low on average. Works between other compounds, and the distance, are unchecked. About a fifth of the library was added after this comparison: most of its magnets, ordered alloys and semimetals, every crystal of over 24 atoms, and those with Pr, Nd or a noble gas.", "properties": {"work of separation": {"bar": "missed, with an error in a change of 1.18 J/m², against a bar of 0.45 and 1.44 for predicting no change", "least_change_taken_as_resolved": "1.45 J/m²"}, "contact potential": {"bar": "missed, with an error in a change of 0.41 eV, against a bar of 0.30 and 0.82 for predicting no change", "least_change_taken_as_resolved": "0.45 eV"}}}, "warnings": ["Nothing tests how far the two crystals would react in time, or whether this interface could be grown. Other faces, endings or oxygen contents can give very different values."], "substrate": {"formula": "Pt2B", "space_group": "P6_3/mmc", "lattice_lengths_A": [2.923, 2.923, 10.326], "face": "(0001)", "cells_in_the_ending": 1, "outer_planes_before_relaxing": "Pt, B at 1.4 Å, Pt at 2.8 Å", "on_the_relaxed_bare_face": "each element's outermost atom lies at a depth of 0.0 Å for Pt and 1.4 Å for B", "bare_work_function_eV": 5.42}, "film": {"formula": "NbAu2", "space_group": "P6/mmm", "lattice_lengths_A": [4.65, 4.65, 2.733], "face": "(10-10)", "cells_in_the_ending": 1, "outer_planes_before_relaxing": "Nb, Au at 1.3 Å, Au at 2.7 Å", "on_the_relaxed_bare_face": "each element's outermost atom lies at a depth of 0.0 Å for Nb and 1.0 Å for Au", "note": "The lattice lengths are the unstrained crystal's, and the bare levels the strained film's.", "bare_work_function_eV": 4.21}, "fit": "8 cells of NbAu₂(10-10) on 13 of Pt₂B(0001), with [1-21-3] along [7-5-20], in 96.2 Å² and 189 atoms; the film is strained by −1.9% and −3.6% in the plane and +2.5% along its normal", "values": {"work_of_separation_J_per_m2": 4.41, "shortest_distance_across_A": 2.57, "contact_potential_eV": -1.21}, "standard_errors": {}, "definitions": {"work_of_separation_J_per_m2": "The energy to part the interface into two relaxed slabs, with the film still strained.", "shortest_distance_across_A": "The shortest distance between an atom of the substrate and one of the film.", "contact_potential_eV": "The film's work function less the substrate's, on the bare faces that join."}, "search": ["the learned potential PET-MAD, with D3's dispersion, relaxed 30 placings of 3 pairs of endings, and has a work of separation of 4.44 J/m² for this one", "Pt₂B ends, before relaxing and in one cell of its face, in Pt, B at 1.4 Å, Pt at 2.8 Å", "NbAu₂ ends, before relaxing and in one cell of its face, in Nb, Au at 1.3 Å, Au at 2.7 Å"], "other_endings": ["in the same DFT with NbAu₂ ending in Au, Nb at 1.3 Å, Au at 2.7 Å, which ranks 0.72 J/m² behind: contact potential +0.12 eV and work of separation 3.34 J/m², with a bare work function of 5.55 eV for NbAu₂ and Au–Pt nearest across (its joined cell's furthest atom, of Pt, moved 0.39 Å)"], "bonding": "shortest distance across 2.57 Å (Nb–Pt, the film's atom first); contacts within 1.17 times their covalent radii and 0.7 Å of both atoms' shortest: Nb–Pt 26.0 per nm² at 2.57–3.25 Å, Au–Pt 2.1 per nm² at 2.75–3.14 Å", "structure": {"cell_A": [[-2.923, 10.127, 0.0], [-7.308, -7.595, 0.0], [0.0, 0.0, 40.32]], "symbols": "Pt B Pt Pt B Pt Pt B Pt Pt B Pt Pt B Pt Pt B Pt Pt B Pt Pt B Pt Pt B Pt Pt B Pt Pt B Pt Pt B Pt Pt B Pt Pt B Pt Pt B Pt Pt B Pt Pt B Pt Pt B Pt Pt B Pt Pt B Pt Pt B Pt Pt B Pt Pt B Pt Pt B Pt Pt B Pt Pt B Pt Pt B Pt Pt B Pt Pt B Pt Pt B Pt Pt B Pt Pt B Pt Pt B Pt Pt B Pt Pt B Pt Pt B Pt Pt B Pt Pt B Pt Pt B Pt Au Au Nb Au Au Nb Au Au Nb Au Au Nb Au Au Nb Au Au Nb Au Au Nb Au Au Nb Au Au Nb Au Au Nb Au Au Nb Au Au Nb Au Au Nb Au Au Nb Au Au Nb Au Au Nb Au Au Nb Au Au Nb Au Au Nb Au Au Nb Au Au Nb Au Au Nb Au Au Nb Au Au Nb", "substrate_atoms": 117, "positions_from_the_learned_potential_A": [[-5.84, -3.38, 7.08], [-4.38, -4.22, 8.42], [-5.84, -3.37, 9.87], [-4.38, -4.22, 12.25], [-5.85, -3.38, 13.63], [-4.38, -4.22, 15.02], [-5.72, -3.38, 17.34], [-4.2, -4.3, 18.7], [-5.58, -3.39, 20.07], [-7.31, -0.85, 7.08], [-5.84, -1.69, 8.42], [-7.3, -0.84, 9.87], [-5.85, -1.69, 12.25], [-7.31, -0.84, 13.63], [-5.85, -1.69, 15.02], [-7.3, -0.86, 17.53], [-5.92, -1.67, 18.85], [-7.23, -1.13, 20.71], [-8.77, 1.68, 7.08], [-7.3, 0.84, 8.42], [-8.77, 1.69, 9.87], [-7.31, 0.84, 12.25], [-8.77, 1.69, 13.63], [-7.31, 0.84, 15.02], [-8.86, 1.76, 17.29], [-7.45, 0.89, 18.58], [-9.0, 1.67, 20.01], [-4.38, -0.85, 7.08], [-2.92, -1.69, 8.42], [-4.38, -0.84, 9.87], [-2.92, -1.69, 12.25], [-4.38, -0.84, 13.63], [-2.92, -1.69, 15.02], [-4.43, -0.86, 17.44], [-2.96, -1.74, 18.7], [-4.44, -0.73, 20.25], [-5.84, 1.68, 7.08], [-4.38, 0.84, 8.42], [-5.84, 1.69, 9.87], [-4.38, 0.84, 12.25], [-5.85, 1.69, 13.63], [-4.38, 0.84, 15.02], [-5.86, 1.7, 17.36], [-4.46, 0.86, 18.77], [-6.18, 1.65, 20.08], [-7.31, 4.21, 7.08], [-5.84, 3.37, 8.42], [-7.3, 4.22, 9.87], [-5.85, 3.38, 12.25], [-7.31, 4.22, 13.63], [-5.85, 3.38, 15.02], [-7.32, 4.17, 17.4], [-5.83, 3.38, 18.77], [-7.27, 4.25, 20.23], [-2.92, 1.68, 7.08], [-1.46, 0.84, 8.42], [-2.92, 1.69, 9.87], [-1.46, 0.84, 12.25], [-2.92, 1.69, 13.63], [-1.46, 0.84, 15.02], [-2.94, 1.7, 17.41], [-1.49, 0.96, 18.84], [-3.11, 1.68, 20.23], [-4.38, 4.21, 7.08], [-2.92, 3.37, 8.42], [-4.38, 4.22, 9.87], [-2.92, 3.38, 12.25], [-4.38, 4.22, 13.63], [-2.92, 3.38, 15.02], [-4.36, 4.19, 17.36], [-2.85, 3.4, 18.67], [-4.32, 4.18, 20.12], [-5.84, 6.75, 7.08], [-4.38, 5.91, 8.42], [-5.84, 6.75, 9.87], [-4.38, 5.91, 12.25], [-5.85, 6.75, 13.63], [-4.38, 5.91, 15.02], [-5.72, 6.72, 17.4], [-4.2, 5.86, 18.83], [-5.63, 6.72, 20.19], [-7.31, -5.91, 7.08], [-8.76, 3.37, 8.42], [-7.3, -5.9, 9.87], [-8.77, 3.38, 12.25], [-7.31, -5.91, 13.63], [-8.77, 3.38, 15.02], [-7.32, -5.88, 17.48], [-8.83, 3.48, 18.88], [-7.37, -6.0, 20.43], [-1.46, 4.21, 7.08], [-7.3, -4.22, 8.42], [-1.46, 4.22, 9.87], [-7.31, -4.22, 12.25], [-1.46, 4.22, 13.63], [-7.31, -4.22, 15.02], [-1.38, 4.22, 17.33], [-7.13, -4.18, 18.68], [-1.33, 4.07, 20.04], [-2.92, 6.75, 7.08], [-8.76, -1.69, 8.42], [-2.92, 6.75, 9.87], [-8.77, -1.69, 12.25], [-2.92, 6.75, 13.63], [-8.77, -1.69, 15.02], [-2.83, 6.72, 17.52], [-8.65, -1.69, 18.95], [-2.76, 6.61, 20.46], [-1.46, -0.85, 7.08], [-2.92, 8.44, 8.42], [-1.46, -0.84, 9.87], [-2.92, 8.44, 12.25], [-1.46, -0.84, 13.63], [-2.92, 8.44, 15.02], [-1.55, -0.79, 17.33], [-3.04, 8.45, 18.59], [-1.6, -0.77, 20.07], [-9.3, 1.8, 33.24], [-8.74, 4.01, 31.82], [-3.26, 9.71, 30.5], [-8.74, 4.01, 29.1], [-5.27, -3.9, 27.74], [-7.1, -5.8, 26.39], [-9.24, 1.84, 25.04], [-8.73, 4.0, 23.39], [-3.16, 9.64, 22.42], [-7.83, -3.26, 33.24], [-7.28, -1.05, 31.82], [-1.8, 4.65, 30.5], [-7.28, -1.05, 29.1], [-6.73, 1.16, 27.74], [-8.56, -0.73, 26.36], [-7.88, -3.31, 25.05], [-7.27, -1.05, 23.61], [-1.88, 4.77, 22.49], [-6.74, 1.17, 33.24], [-6.18, 3.38, 31.82], [-8.01, 1.48, 30.5], [-6.19, 3.38, 29.1], [-5.64, 5.59, 27.74], [-7.46, 3.7, 26.38], [-6.68, 1.2, 25.05], [-6.18, 3.38, 23.42], [-7.88, 1.38, 22.42], [-5.64, 5.6, 33.24], [-5.09, 7.81, 31.82], [-6.91, 5.91, 30.5], [-5.09, 7.81, 29.1], [-1.62, -0.1, 27.74], [-3.44, -2.0, 26.38], [-5.68, 5.57, 25.05], [-5.08, 7.82, 23.58], [-4.07, -4.16, 22.44], [-5.28, -3.9, 33.24], [-4.72, -1.68, 31.82], [-6.55, -3.58, 30.5], [-4.72, -1.68, 29.1], [-4.17, 0.53, 27.74], [-6.0, -1.37, 26.37], [-5.32, -3.94, 25.04], [-4.71, -1.71, 23.57], [-6.66, -3.53, 22.44], [-4.18, 0.53, 33.24], [-3.62, 2.75, 31.82], [-5.45, 0.85, 30.5], [-3.63, 2.75, 29.1], [-3.08, 4.96, 27.74], [-4.9, 3.06, 26.38], [-4.13, 0.55, 25.04], [-3.62, 2.75, 23.41], [-5.35, 0.75, 22.45], [-3.08, 4.96, 33.24], [-2.53, 7.18, 31.82], [-4.35, 5.28, 30.5], [-2.53, 7.18, 29.1], [-9.29, 1.8, 27.74], [-3.8, 7.5, 26.38], [-3.12, 4.95, 25.05], [-2.52, 7.21, 23.57], [-4.43, 5.38, 22.48], [-1.62, -0.1, 33.24], [-1.07, 2.11, 31.82], [-2.89, 0.22, 30.5], [-1.07, 2.11, 29.1], [-7.83, -3.27, 27.74], [-2.34, 2.43, 26.37], [-1.57, -0.07, 25.04], [-1.06, 2.1, 23.4], [-2.81, 0.13, 22.46]], "relaxed_positions_A": [[-5.84, -3.38, 7.08], [-4.38, -4.22, 8.42], [-5.84, -3.37, 9.87], [-4.38, -4.22, 12.25], [-5.85, -3.38, 13.63], [-4.38, -4.22, 15.02], [-5.73, -3.42, 17.38], [-4.25, -4.33, 18.68], [-5.63, -3.41, 20.1], [-7.31, -0.85, 7.08], [-5.84, -1.69, 8.42], [-7.3, -0.84, 9.87], [-5.85, -1.69, 12.25], [-7.31, -0.84, 13.63], [-5.85, -1.69, 15.02], [-7.28, -0.88, 17.55], [-5.83, -1.72, 18.76], [-7.17, -1.09, 20.98], [-8.77, 1.68, 7.08], [-7.3, 0.84, 8.42], [-8.77, 1.69, 9.87], [-7.31, 0.84, 12.25], [-8.77, 1.69, 13.63], [-7.31, 0.84, 15.02], [-8.88, 1.73, 17.35], [-7.44, 0.86, 18.6], [-9.01, 1.69, 20.08], [-4.38, -0.85, 7.08], [-2.92, -1.69, 8.42], [-4.38, -0.84, 9.87], [-2.92, -1.69, 12.25], [-4.38, -0.84, 13.63], [-2.92, -1.69, 15.02], [-4.39, -0.86, 17.39], [-2.96, -1.75, 18.7], [-4.45, -0.75, 20.16], [-5.84, 1.68, 7.08], [-4.38, 0.84, 8.42], [-5.84, 1.69, 9.87], [-4.38, 0.84, 12.25], [-5.85, 1.69, 13.63], [-4.38, 0.84, 15.02], [-5.86, 1.67, 17.39], [-4.43, 0.85, 18.71], [-6.21, 1.61, 20.13], [-7.31, 4.21, 7.08], [-5.84, 3.37, 8.42], [-7.3, 4.22, 9.87], [-5.85, 3.38, 12.25], [-7.31, 4.22, 13.63], [-5.85, 3.38, 15.02], [-7.33, 4.11, 17.41], [-5.82, 3.35, 18.8], [-7.26, 4.21, 20.23], [-2.92, 1.68, 7.08], [-1.46, 0.84, 8.42], [-2.92, 1.69, 9.87], [-1.46, 0.84, 12.25], [-2.92, 1.69, 13.63], [-1.46, 0.84, 15.02], [-2.9, 1.7, 17.44], [-1.51, 0.9, 18.84], [-3.2, 1.68, 20.26], [-4.38, 4.21, 7.08], [-2.92, 3.37, 8.42], [-4.38, 4.22, 9.87], [-2.92, 3.38, 12.25], [-4.38, 4.22, 13.63], [-2.92, 3.38, 15.02], [-4.37, 4.15, 17.39], [-2.84, 3.39, 18.72], [-4.3, 4.21, 20.12], [-5.84, 6.75, 7.08], [-4.38, 5.91, 8.42], [-5.84, 6.75, 9.87], [-4.38, 5.91, 12.25], [-5.85, 6.75, 13.63], [-4.38, 5.91, 15.02], [-5.74, 6.69, 17.4], [-4.26, 5.85, 18.74], [-5.71, 6.68, 20.16], [-7.31, -5.91, 7.08], [-8.76, 3.37, 8.42], [-7.3, -5.9, 9.87], [-8.77, 3.38, 12.25], [-7.31, -5.91, 13.63], [-8.77, 3.38, 15.02], [-7.31, -5.91, 17.47], [-8.81, 3.43, 18.87], [-7.42, -5.93, 20.35], [-1.46, 4.21, 7.08], [-7.3, -4.22, 8.42], [-1.46, 4.22, 9.87], [-7.31, -4.22, 12.25], [-1.46, 4.22, 13.63], [-7.31, -4.22, 15.02], [-1.39, 4.21, 17.36], [-7.18, -4.22, 18.71], [-1.32, 4.17, 20.07], [-2.92, 6.75, 7.08], [-8.76, -1.69, 8.42], [-2.92, 6.75, 9.87], [-8.77, -1.69, 12.25], [-2.92, 6.75, 13.63], [-8.77, -1.69, 15.02], [-2.85, 6.72, 17.41], [-8.7, -1.71, 18.82], [-2.8, 6.63, 20.27], [-1.46, -0.85, 7.08], [-2.92, 8.44, 8.42], [-1.46, -0.84, 9.87], [-2.92, 8.44, 12.25], [-1.46, -0.84, 13.63], [-2.92, 8.44, 15.02], [-1.52, -0.8, 17.4], [-3.02, 8.37, 18.68], [-1.6, -0.8, 20.13], [-9.29, 1.78, 33.3], [-8.73, 4.0, 31.87], [-3.25, 9.7, 30.55], [-8.74, 4.0, 29.16], [-5.26, -3.92, 27.79], [-7.09, -5.82, 26.44], [-9.23, 1.84, 25.08], [-8.72, 3.99, 23.37], [-3.18, 9.58, 22.45], [-7.83, -3.28, 33.3], [-7.27, -1.07, 31.87], [-1.79, 4.63, 30.55], [-7.27, -1.07, 29.16], [-6.73, 1.15, 27.79], [-8.56, -0.75, 26.41], [-7.89, -3.37, 25.09], [-7.27, -1.07, 23.74], [-1.87, 4.75, 22.53], [-6.73, 1.15, 33.3], [-6.18, 3.36, 31.87], [-8.0, 1.47, 30.55], [-6.18, 3.36, 29.16], [-5.63, 5.58, 27.79], [-7.46, 3.68, 26.43], [-6.67, 1.2, 25.09], [-6.16, 3.38, 23.44], [-7.87, 1.38, 22.45], [-5.63, 5.58, 33.3], [-5.08, 7.79, 31.87], [-6.9, 5.9, 30.55], [-5.08, 7.79, 29.16], [-1.61, -0.12, 27.79], [-3.44, -2.01, 26.44], [-5.68, 5.54, 25.1], [-5.07, 7.8, 23.72], [-4.03, -4.11, 22.45], [-5.27, -3.91, 33.3], [-4.71, -1.7, 31.87], [-6.54, -3.6, 30.55], [-4.72, -1.7, 29.16], [-4.17, 0.52, 27.79], [-5.99, -1.39, 26.42], [-5.33, -4.0, 25.09], [-4.71, -1.73, 23.72], [-6.62, -3.49, 22.47], [-4.17, 0.52, 33.3], [-3.62, 2.73, 31.87], [-5.44, 0.83, 30.55], [-3.62, 2.73, 29.16], [-3.07, 4.95, 27.79], [-4.9, 3.05, 26.41], [-4.12, 0.56, 25.1], [-3.61, 2.72, 23.41], [-5.36, 0.68, 22.47], [-3.08, 4.95, 33.3], [-2.52, 7.16, 31.87], [-4.35, 5.27, 30.55], [-2.52, 7.16, 29.16], [-9.28, 1.78, 27.79], [-3.8, 7.49, 26.42], [-3.12, 4.92, 25.09], [-2.52, 7.19, 23.63], [-4.4, 5.41, 22.48], [-1.62, -0.11, 33.3], [-1.06, 2.1, 31.87], [-2.88, 0.2, 30.55], [-1.06, 2.1, 29.16], [-7.82, -3.28, 27.79], [-2.34, 2.42, 26.41], [-1.55, -0.03, 25.08], [-1.05, 2.07, 23.31], [-2.86, 0.02, 22.47]], "largest_force_eV_per_A": 0.059}, "run_times": ["structure search with the learned potential PET-MAD and D3 (189 atoms): 157 s on 16 vCPUs (Intel Xeon).", "r²SCAN+rVV10 relaxation of a slab in our DFT code, 5 runs (72 to 189 atoms): 81 to 2,585 s each on 16 vCPUs (AMD EPYC, Intel Xeon).", "r²SCAN+rVV10 single point of a slab in our DFT code, 2 runs (189 atoms): 366 to 686 s each on 60 vCPUs (AMD EPYC, Intel Xeon).", "r²SCAN+rVV10 single point of a slab in our DFT code, 3 runs (72 to 117 atoms): 34 to 178 s each on 16 vCPUs (AMD EPYC)."]}